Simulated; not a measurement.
{"formula": "Li2CaHgCl6", "space_group": "R3", "property": "spin–orbit splittings at the band edges", "method": {"name": "r²SCAN with spin–orbit coupling", "program": "dft", "known_error": "In our tests on 11 semiconductors with no atom heavier than tellurium, r²SCAN's split-off energies were typically 5% under the measured ones (in Carrier and Wei, arXiv:cond-mat/0403409), while its gaps are usually too narrow, and its spin splittings have had only one test against measurement (Sakano et al., arXiv:1205.3005)."}, "notes": ["The bands, and so the gap, were made self-consistent with spin–orbit coupling, with no atom moved.", "Coordinates of k are in the reciprocal axes of the conventional cell.", "The remaining notes are on the crystal's structure and ground state.", "The gap of a halide in r²SCAN is typically 25 to 35% too narrow, by our tests."], "structure": {"cell": {"a": 6.623, "c": 17.97}, "sites": [["Li", "3a", 0, 0, 0], ["Li", "3a", 0, 0, 0.4904], ["Ca", "3a", 0, 0, 0.6937], ["Hg", "3a", 0, 0, 0.199], ["Cl", "9b", 0.0091, 0.365, 0.2577], ["Cl", "9b", 0.0133, 0.6399, 0.7589]], "relaxed_in": "r²SCAN", "starting_structure": "a calculated one from the Alexandria database"}, "values": {"r²SCAN_gap_without_the_coupling_eV": 3.32, "r²SCAN_gap_with_the_coupling_eV": 3.3, "valence_top_at": "near k = (0.01, 0.01, 0.6)", "conduction_bottom_at": "Γ", "valence_spin_splitting_meV": 3, "conduction_spin_splitting_meV": 0, "conduction_spin_splitting_coefficient_α_eV_Å": "under 0.05"}, "ground_state": {"method": "r²SCAN", "program": "dft", "energy_above_hull_meV_per_atom": 33, "magnetic_order": "none"}, "notes_on_the_results": {"notes": ["Without the coupling, neither edge is a threefold level that lies clear of the other bands, so no split-off energy is given.", "Spins at the valence edge: the band's two branches lie 3.1 meV apart. The edge is a valley away from the k-points at which time reversal makes them meet, so it has no linear coefficient.", "Spins at the conduction edge: the band's two branches lie within 1 meV of each other. Near Γ they have no splitting that is linear in k, or one with a coefficient under 0.05 eV Å."]}, "run_times": {"this_property": ["r²SCAN+SOC single point with band energies (10 atoms, 50 k-points, with a search for the band edges over many further k-points): 22 s on 16 vCPUs (Intel Xeon)."]}}